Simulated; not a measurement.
{"formula": "KPO2F2", "space_group": "Pnma", "property": "surface energy and band edges", "of": {"face": "(2 1 0)", "termination": "F, with OF at 0.35 Å beneath it as cut"}, "method": {"name": "r²SCAN on a slab, with HSE06 for the band edges that are marked so", "program": "dft", "known_error": "In our tests on ten faces, ionisation energies were on average 0.4 eV off in HSE06 and 0.8 in r²SCAN, and up to 1.1 and 1.7 too low (MgO), and seven faces' affinities 0.3 and 0.4 eV off on average, and up to 0.9 and 1.2; the surface energy is untested."}, "notes": ["The band edges are the crystal's own, and leave out the face's states in the gap.", "The cut breaks 7.1 K–F (2.79 to 3.29 Å) and 7.1 K–O (2.72 to 2.89 Å) bonds per nm², for the two new faces together.", "The slab is bare and stoichiometric. A learned potential (PET-OMat) chose its cut and starting positions, from which r²SCAN relaxed it, with its middle held. A reconstruction may have been missed.", "The remaining notes are on the crystal's structure and ground state.", "The gap in r²SCAN is typically 20 to 30% too narrow, by our tests."], "caution": "Some of these results are doubtful; see the notes after them.", "values": {"surface_energy_J_per_m2": 0.14, "ionisation_energy_eV": 7.7, "electron_affinity_eV": 1.46, "ionisation_energy_hse06_eV": 8.59, "electron_affinity_hse06_eV": 1.22, "gap_at_face_eV": 6.05, "filled_surface_states_above_valence_top_eV": 0.18, "tensile_surface_stress_averaged_over_directions_N_per_m": 0.2, "outer_atoms_move_out_from_slab_middle_A": {"F": 0.67}}, "structure": {"cell": {"a": 7.803, "b": 6.218, "c": 7.624}, "sites": [["K", "4c", 0.145, 0.25, 0.1396], ["P", "4c", 0.1012, 0.25, 0.6902], ["O", "8d", 0.1039, 0.0419, 0.7834], ["F", "4c", 0.2492, 0.25, 0.5501], ["F", "4c", 0.4479, 0.25, 0.9442]], "relaxed_in": "r²SCAN", "starting_structure": "a measured one from the Crystallography Open Database", "slab": {"atoms": 144, "thickness_A": 19.8, "surface_cell": {"a": 7.62, "b": 14.68, "gamma": 90.0}}}, "ground_state": {"method": "r²SCAN", "program": "dft", "energy_above_hull_meV_per_atom": 4, "magnetic_order": "none"}, "notes_on_the_results": {"notes": ["Relaxing moves F atoms by up to 1.3 Å, so the values are of a face that has rearranged, and may no longer end as it was cut.", "The face is weakly bound and r²SCAN lacks long-range dispersion forces, so its surface energy may be too low.", "The gap is wider than any in our tests, so the band edges may be off by more than in those."]}, "run_times": {"this_property": ["The learned potential PET-OMat, first guess at the structure, which DFT may not use (24 atoms): 15 s on 4 vCPUs (AMD EPYC).", "The learned potential PET-OMat, screening and relaxations of candidate slabs, 4 runs: from 2.4 min (at most 128 atoms, 1 face) to 10 min (at most 128 atoms, 13 faces) on 16 vCPUs, summing to 21 min.", "r²SCAN relaxation in a fixed cell, 8 runs (cell with vacuum): from 36 s (48 atoms, 9 k-points, 8 steps) to 3.2 min (144 atoms, 6 k-points, 10 steps) on 16 vCPUs, summing to 9.9 min.", "r²SCAN single point, 9 runs (cell with vacuum): from 9 s (48 atoms, 12 k-points) to 52 s (72 atoms, 12 k-points) on 16 vCPUs, summing to 4.3 min.", "r²SCAN single point, 6 runs: from 31 s (24 atoms, 48 k-points) to 57 s (48 atoms, 4 k-points, cell with vacuum) on 4 vCPUs (Intel Xeon), summing to 4.2 min.", "r²SCAN single point with band energies, 4 runs (cell with vacuum): from 47 s (72 atoms, 12 k-points, bands at 16 k-points) to 5.5 min (144 atoms, 6 k-points, bands at 14 k-points) on 16 vCPUs, summing to 8.4 min.", "r²SCAN single point with band energies, 2 runs (24 atoms, bands at 1 k-point): 20 s (36 k-points) and 22 s (3×3×3 k-mesh) on 4 vCPUs (Intel Xeon).", "HSE06 single point with band energies (24 atoms, 3×3×3 k-mesh, bands at 2 k-points): 26 s on 16 vCPUs (Intel Xeon).", "HSE06 single point, 4 runs (cell with vacuum): from 24 s (48 atoms, 4 k-points) to 94 s (96 atoms, 2 k-points) on 16 vCPUs, summing to 4.2 min.", "Together these used 13 vCPU-hours.", "These runs were for 4 cuts of its faces together."]}}